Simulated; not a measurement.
{"formula": "LaRhPd", "space_group": "Imma", "property": "surface energy and work function", "of": {"face": "(1 0 1)", "terminations": ["Pd, with La at 0.56 Å beneath it as cut", "La, with Rh2Pd at 1.65 Å beneath it as cut"]}, "method": {"name": "r²SCAN on a slab", "program": "dft", "known_error": "In our r²SCAN tests, work functions were 0.2 eV too low on average and up to 0.7 (37 faces of 16 crystals), and five elements' mean surface energies within 21% of measurement; compounds' are untested."}, "notes": ["The surface stress is rough: in our test on one face of a metal, it went from 0.8 to 1.9 N/m with the mesh and the thickness.", "The cut breaks 19.3 La–Pd (3.21 to 3.22 Å), 15.4 La–Rh (3.19 Å), 11.6 La–La (3.31 to 3.38 Å), 7.7 Rh–Pd (2.73 Å) and 3.9 Pd–Pd (2.71 Å) bonds per nm², for the two new faces together.", "The slab's two sides differ, so its energy and stress are their means, and any pair of numbers is in the order of the terminations.", "The slab is bare and stoichiometric. A learned potential (PET-OMat) chose its cut and starting positions, from which r²SCAN relaxed it, with its middle held. A reconstruction may have been missed, and no other thickness was tried."], "caution": "Some of these results are doubtful; see the notes after them.", "structure": {"cell": {"a": 5.411, "b": 5.498, "c": 7.743}, "sites": [["La", "4e", 0, 0.25, 0.6274], ["Rh", "4a", 0, 0, 0], ["Pd", "4c", 0.25, 0.25, 0.25]], "relaxed_in": "r²SCAN", "starting_structure": "a calculated one from the Alexandria database", "slab": {"atoms": 24, "thickness_A": 17.7, "surface_cell": {"a": 5.46, "b": 5.46, "gamma": 119.6}}}, "values": {"mean_surface_energy_J_per_m2": 1.27, "work_function_eV": [3.04, 1.87], "mean_tensile_surface_stress_averaged_over_directions_N_per_m": 2.3, "outer_atoms_move_out_from_slab_middle_A": [{"Pd": -0.03}, {"La": -0.04}]}, "ground_state": {"method": "r²SCAN", "program": "dft", "energy_above_hull_meV_per_atom": 36, "magnetic_order": "none"}, "notes_on_the_results": {"notes": ["Relaxing moves La atoms by up to 1.3 Å, so the values are of a face that has rearranged, and may no longer end as it was cut.", "Another cut of this face, which the learned potential puts about as low or lower, wasn't calculated to the end or failed a check."]}, "run_times": {"this_property": ["The learned potential PET-OMat, first guess at the structure, which DFT may not use (6 atoms): 5 s on 4 vCPUs (AMD EPYC).", "The learned potential PET-OMat, screening and relaxations of candidate slabs, 4 runs (at most 112 atoms): from 72 s (1 face) to 4.4 min (12 faces) on 16 vCPUs, summing to 8.6 min.", "r²SCAN relaxation in a fixed cell, 7 runs (cell with vacuum): from 36 s (18 atoms, 49 k-points, 6 steps) to 3.0 min (48 atoms, 28 k-points, 12 steps) on 16 vCPUs, summing to 9.6 min.", "r²SCAN single point, 11 runs: from 35 s (24 atoms, 100 k-points, cell with vacuum) to 3.2 min (12 atoms, 900 k-points) on 16 vCPUs, summing to 13 min.", "r²SCAN single point, 3 runs (6 atoms): from 26 s (1,500 k-points) to 53 s (1,700 k-points) on 4 vCPUs (AMD EPYC), summing to 2.1 min.", "Together these used 8.5 vCPU-hours.", "These runs were for 7 cuts of its faces together."]}}